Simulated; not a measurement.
{"formula": "Ca2Fe2O7", "space_group": "Fd-3m", "property": "Bader charges", "method": {"name": "r²SCAN+U (U = 2.5 eV on Fe), with Bader's analysis of the density", "program": "our DFT code", "known_error": "In our tests on over 100 crystals, our DFT code's and VASP's mean charges of an element differed by 0.01 e in the median, and by about 0.3 e at most, in perchlorates, where our DFT code's match a calculation with all the electrons."}, "notes": ["Sites are numbered by element in the order of the structure's list, and are given only where an element's atoms differ by 0.05 e or more.", "A Bader charge is not an oxidation state: in a salt it's usually smaller, and in an alloy it also counts how the atoms share the space.", "Our own script averages the atoms' charges, and gives any maximum of the density on a bond between two like atoms of a non-metal or metalloid to those atoms.", "Electrons between the atoms, as in an electride, count as an atom's unless the density has a maximum there.", "The remaining notes are on the crystal's structure and ground state.", "r²SCAN+U can choose the wrong magnetic order, or give one to a crystal that really has none."], "caution": "The crystal's structure or ground state is in some doubt; see the notes after the results.", "structure": {"origin_choice": 2, "cell": {"a": 9.927}, "sites": [["Ca", "16c", 0, 0, 0], ["Fe", "16d", 0.5, 0.5, 0.5], ["O", "8a", 0.125, 0.125, 0.125], ["O", "48f", 0.4306, 0.125, 0.125]], "relaxed_in": "r²SCAN+U (U = 2.5 eV on Fe)", "starting_structure": "a guess, made by putting other elements into another crystal's structure, and relaxing or resizing it with learned potentials"}, "values": {"mean_charges_e": {"Ca": 1.59, "Fe": 2.02, "O": -1.03}, "charges_of_unlike_sites_e": {"O1": -1.24, "O2": -1.0}, "mean_basin_volumes_Å3": {"Ca": 11.0, "Fe": 6.5, "O": 12.5}}, "ground_state": {"method": "r²SCAN+U", "program": "our DFT code", "energy_above_hull_meV_per_atom": 145, "magnetic_order": "ferromagnetic"}, "notes_on_the_results": {"notes": ["The remaining notes are on the crystal's structure and ground state.", "Another structure of this formula, one built by analogy with a form of Ca₂Os₂O₇, in space group Imma, lies 10 meV per atom below the crystal.", "The crystal comes out as a metal with its U, which suits insulators: a U favours moments, and an order of charges or orbitals that would open a gap can be missed."]}, "run_times": {"this_property": ["Our DFT code, r²SCAN+U single point with Bader charges (22 atoms, 8×8×8 k-mesh, spin-polarised): 33 s on 16 vCPUs (AMD EPYC)."]}}